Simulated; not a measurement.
{"formula": "MgCdGe2As4", "space_group": "I-4", "property": "point defect", "of": {"defect": "Al on Ge's site", "site": ["Ge", "2b", 0, 0, 0.5]}, "method": {"name": "r²SCAN+rVV10 supercell at one k-point, searched from several starting structures in PBEsol, corrected for its size, and set against HSE06's band edges", "program": "VASP 6.6.1, with our DFT code for the band edges and the permittivity, and pydefect 0.10.1 for the correction", "known_error": "Twenty-four acceptors' levels were 0.26 eV from measured ones on average, and mostly too deep; formation energies were 0.5 eV off for Schottky and Frenkel pairs, nearly all in halides, and a like calculation of neutral oxygen vacancies was 0.8 eV off."}, "notes": ["Only the nearest neighbours are listed, so longer bonds may be left out."], "caution": "Some of these results are doubtful; see the notes after them.", "values": {"host_band_gap_eV": 1.11, "stable_charges": [0, -1], "transition_levels": [{"charges": "0/-1", "above_valence_band_eV": 0.02, "below_conduction_band_eV": 1.09, "kind": "shallow acceptor"}], "formation_energy_with_fermi_level_at_valence_band_top_eV": {"0": 0.86, "-1": 0.89}, "formation_energy_with_fermi_level_in_mid_gap_eV": 0.33, "growth_for_these_energies": {"favours_the_defect": "most", "chemical_potentials_from_elements_at_0_K_eV": {"Al": -1.15, "Ge": -0.05}, "in_equilibrium_with": ["the phases into which the crystal would decompose, in its place", "solid GeAs from the Materials Project", "solid AlAs from the Materials Project"]}}, "structure": {"cell": {"a": 5.949, "c": 11.142}, "sites": [["Mg", "2a", 0, 0, 0], ["Cd", "2c", 0, 0.5, 0.25], ["Ge", "2b", 0, 0, 0.5], ["Ge", "2d", 0, 0.5, 0.75], ["As", "8g", 0.2232, 0.2532, 0.6232]], "relaxed_in": "r²SCAN+rVV10", "starting_structure": "a calculated one from the Open Quantum Materials Database"}, "ground_state": {"method": "r²SCAN+rVV10", "program": "our DFT code", "energy_above_hull_meV_per_atom": 6, "magnetic_order": "none"}, "notes_on_the_results": {"notes": ["Charges from +1 to −1 were calculated, in a supercell of 48 atoms whose images lie 10.9 Å apart. There, at one mean-value k-point, away from Γ, VASP relaxed nine defect structures with PBEsol, and then, with r²SCAN+rVV10, the best at each charge that the defect held. A relaxation stops, often at its first step in the second functional, once it is predicted to gain under 4 meV more in the first or 8 meV in the second, and that gain is counted. One that runs out of steps may have up to 50 meV left. The size correction (after Kumagai and Oba) uses a static permittivity of 13.7 to 13.9 by axis. Of two sites it is on the one that is lowest at a charge of −1, by 0.01 eV in PBEsol. Its other charges were started only there, and on another site its levels may differ.", "Aligned by the mean electrostatic potential, HSE06's valence-band top lies 0.16 eV below r²SCAN+rVV10's, and its conduction-band bottom 0.18 eV above r²SCAN+rVV10's, whose gap is 0.78 eV with the supercell's settings. Unless it is said below, a deep level stays put while those edges move, so its depth changes by that edge's shift.", "The level (0/−1) is shallow: no deeper state of its hole was found by a search that began in PBEsol, and a hydrogen-like model with a calculated band mass of 0.33 free-electron masses binds it by roughly 0.024 eV.", "At a charge of −1, it has 4 As at 2.43 Å, where Ge had 4 As at 2.43 Å.", "These energies put the crystal 6 meV per atom above its competing phases of other formulas, which is within the functional's error, so it is taken as level with them, which narrows the chemical potentials' range or fixes them.", "With the Fermi level less than 0.23 eV below the conduction-band bottom its energy is below zero, so it would form until it had pushed the Fermi level back.", "The remaining notes are on the crystal's structure and ground state.", "At its size, the gap in r²SCAN+rVV10 is typically 20 to 40% too narrow, by our tests, and can be under half the real one."]}, "run_times": {"this_property": ["Our DFT code, r²SCAN single point, 2 runs (8 atoms): 10 s (4×4×4 k-mesh) and 13 s (200 k-points) on 4 vCPUs.", "Our DFT code, r²SCAN single point with band energies, 3 runs (8 atoms): from 9 s (128 k-points, bands at 3 k-points) to 23 s (128 k-points, bands at 97 k-points) on 4 vCPUs, summing to 45 s.", "Our DFT code, HSE06 single point with band energies (8 atoms, 75 k-points, bands at 2 k-points): 60 s on 16 vCPUs (AMD EPYC).", "Our DFT code, r²SCAN DFPT Γ-point phonons, permittivity and Born charges with their ground state (8 atoms, 200 k-points, further k-points of its own for the field's response): 2.7 min on 16 vCPUs (AMD EPYC).", "pydefect, finite-size charge corrections, 8 runs: 2 to 3 s each on 4 vCPUs, summing to 18 s.", "Its runs, timed or not, include those on the perfect crystal, and any on an element, but not those behind its hull of competing phases."]}}